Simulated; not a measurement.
{"formula": "Ca2PdO4", "space_group": "Pbam", "property": "point defect", "of": {"defect": "V on Pd's site"}, "method": {"name": "HSE06 supercell at one k-point, with the atoms held where r²SCAN left them after a search in PBEsol, and corrected for its size", "program": "VASP 6.6.1, with our DFT code for the band gap and the permittivities, and pydefect 0.10.1 for the correction", "known_error": "Twelve levels of V to Ni in five semiconductors, none an oxide or halide, lay 0.2 eV too near the valence band on average and up to 0.75."}, "notes": ["Charges from +1 to −1 were calculated, in a supercell of 84 atoms whose images lie 11.0 Å apart. There, at one mean-value k-point, away from Γ, VASP relaxed 16 defect structures with PBEsol, and then, with r²SCAN, the best at each charge that the defect held. A relaxation stops, often at its first step in the second functional, once it is predicted to gain under 4 meV more in the first or 8 meV in the second, and that gain is counted. One that runs out of steps may have up to 50 meV left. The size correction (after Kumagai and Oba) uses a static permittivity of 11.3 to 13.7 by axis.", "Where V has a partly filled d or f shell, its levels are less sure, since its structures and spins come from semilocal functionals, and a hybrid too can misplace such a shell.", "Only the nearest neighbours are listed, so longer bonds may be left out.", "In such a compound of Pd, HSE06's gap may be too wide as well as too narrow, and the levels' depths err with it."], "caution": "Some of these results are doubtful; see the notes after them.", "values": {"host_band_gap_eV": 2.44, "stable_charges": null, "transition_levels": [{"charges": "+1/0", "above_valence_band_eV": 1.14, "below_conduction_band_eV": 1.3}, {"charges": "0/-1", "above_valence_band_eV": null, "below_conduction_band_eV": null}]}, "structure": {"cell": {"a": 5.756, "b": 9.422, "c": 3.204}, "sites": [["Ca", "4g", 0.0825, 0.3151, 0], ["Pd", "2b", 0, 0, 0.5], ["O", "4g", 0.213, 0.0488, 0], ["O", "4h", 0.1334, 0.8029, 0.5]], "relaxed_in": "r²SCAN", "starting_structure": "a calculated one from the Open Quantum Materials Database"}, "ground_state": {"method": "r²SCAN", "program": "our DFT code", "energy_above_hull_meV_per_atom": 0, "magnetic_order": "none"}, "notes_on_the_results": {"notes": ["VASP then ran HSE06 on three of the defect's structures and on the perfect cell, with the atoms held. Those are the states that were stable in r²SCAN or might become so, with any other spin that lay lowest in PBEsol but that neither of the two could hold, and the hybrid hasn't tested any other charge. The valence-band top is the perfect cell's highest level, moved by r²SCAN's step from its k-point to the true top, and the gap of 2.4 eV is HSE06's by our DFT code.", "The study in r²SCAN has these doubts. At a charge of −1, but for the move of the conduction-band bottom to HSE06's, electrons are bound hardly more deeply than in the perfect crystal, if at all, and may lie on the host. So that charge isn't counted. Whether a charge more negative than 0 is stable isn't known, since that turns on an energy that this method can't give. The hybrid ran only on its structures, so a level beside a charge of −1 isn't settled here either.", "As the Fermi level rises through the gap, the defect's charge seems to go from +1 to 0, then −1. (+1/0) lies 1.14 eV above the valence-band top and 1.30 eV below the conduction-band bottom. (0/−1) isn't settled, and came out 1.91 eV above the valence-band top and 0.53 eV below the conduction-band bottom.", "Counting from the valence-band top, the study from r²SCAN's energies, in the same gap, has (+1/0) at 1.42 eV; (0/−1) at 2.04 eV. Not all of that study's levels are settled.", "At a charge of +1, it has 6 O at 1.85 to 1.97 Å, where Pd had 6 O at 2.01 to 2.07 Å. At a charge of 0, with one unpaired electron and 80% of the atoms' spin on one Pd and one O, it has 6 O at 1.75 to 2.15 Å, where Pd had 6 O at 2.01 to 2.07 Å. At a charge of −1, it has 6 O at 1.74 to 2.16 Å, where Pd had 6 O at 2.01 to 2.07 Å, and one O atom has moved 0.9 Å off its site.", "The remaining notes are on the crystal's structure and ground state.", "In our tests on compounds of Rh, Ir, Pd, Pt or Au with oxygen or a halogen, so narrow a gap in r²SCAN was typically 45 to 65% narrower than HSE06's, which may itself be too wide."]}, "run_times": {"this_property": ["Our DFT code, r²SCAN single point (14 atoms, 60 k-points): 8 s on 4 vCPUs (AMD EPYC).", "Our DFT code, HSE06 single point with band energies (14 atoms, 135 k-points, bands at 3 k-points): 88 s on 16 vCPUs (AMD EPYC).", "Our DFT code, r²SCAN single point with band energies (14 atoms, 135 k-points, bands at 4 k-points): 10 s on 4 vCPUs (AMD EPYC).", "Our DFT code, r²SCAN DFPT Γ-point phonons, permittivity and Born charges with their ground state (14 atoms, 120 k-points, further k-points of its own for the field's response): 54 s on 16 vCPUs (AMD EPYC).", "pydefect, finite-size charge corrections, 17 runs: 2 s each on 4 vCPUs, summing to 34 s.", "Its runs, timed or not, include those on the perfect crystal, and the semilocal search for the defect's structures."]}}